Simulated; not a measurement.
{"series": "water at one passivated site (at H139, a dangling bond on Si, backed by three O) in a stack of SiO₂ on Si(001), by the passivant", "what_changes": "the passivant", "about": "These values are gathered from the members' own records, and the series may have further members that aren't given here. A pair of members is compared in the methods that have both. The methods disagree on it if two put it in opposite orders, each by more than any stated margin, and it's otherwise too close to tell if one is within that margin. Signs are counted likewise. A percentage is null where the mean size is within the margin. Agreement between methods doesn't show that they're right.", "quantities": [{"quantity": "the barrier from the start, in eV", "methods_and_checks": [{"for": ["Cl", "F"], "about": "Plane-wave PAW DFT, with waves that fade out about a cutoff of 510 eV and end at 561, the one k-point (¼, ¼, ¼) and 0.01 eV of Gaussian smearing. A learned potential proposed each route, and r²SCAN and HSE06 each relaxed its ends and its elastic band, unless a member's note says otherwise. The other hybrids are single points on HSE06's path, and the other functionals on r²SCAN's. Each member has its own lowest route, so the partner atoms can differ, as well as what the series changes. A route has a start and an end. Each is this route's own local minimum, with the reactants or the products side by side, and their lowest form can lie well under it. A site alone was relaxed once from the clean stack's structure, with no search for lower forms. Against 10 measured activation energies of H₂'s reaction with dangling bonds and of the H's loss, with zero-point terms, HSE06 was 0.35 eV off on average (16% of their size). That missed our marks, but beat predicting no change between like cases. The others' mean misses were: HISS 0.36 eV (17%), r²SCAN 0.39 eV (18%). At the Si and Ge of a channel, its barriers counted from H₂ in the gas were on average 0.33 eV too low (21%), and its energies to free an H atom 0.48 eV too high (18%). Some of the measured barriers count from H₂ dissolved in the oxide, which could move that first error by 0.1 eV (6%) either way. Those are all in Si, SiGe, SiC or SiO₂, and no other material's, passivant's or step's energy was checked."}, {"for": ["H"], "about": "Plane-wave PAW DFT, with waves that fade out about a cutoff of 510 eV and end at 561, the one k-point (¼, ¼, ¼) and 0.01 eV of Gaussian smearing. A learned potential proposed each route, and r²SCAN and HSE06 each relaxed its ends and its elastic band, unless a member's note says otherwise. The other hybrids are single points on HSE06's path, and the other functionals on r²SCAN's. Each member has its own lowest route, so the partner atoms can differ, as well as what the series changes. A route has a start and an end. Each is this route's own local minimum, with the reactants or the products side by side, and their lowest form can lie well under it. Against 10 measured activation energies of H₂'s reaction with dangling bonds and of the H's loss, with zero-point terms, HSE06 was 0.35 eV off on average (16% of their size). That missed our marks, but beat predicting no change between like cases. The others' mean misses were: HISS 0.36 eV (17%), r²SCAN 0.39 eV (18%). At the Si and Ge of a channel, its barriers counted from H₂ in the gas were on average 0.33 eV too low (21%), and its energies to free an H atom 0.48 eV too high (18%). Some of the measured barriers count from H₂ dissolved in the oxide, which could move that first error by 0.1 eV (6%) either way. Those are all in Si, SiGe, SiC or SiO₂, and no other material's, passivant's or step's energy was checked."}], "members": [{"member": "Cl", "note": "In HSE06 and r²SCAN the top is that of the reactants' approach, and O260–H262 breaks between later images, so no rates are given. In r²SCAN another route's start, with the reactants placed otherwise, lies 0.44 eV under this one's, so the barrier from there is that much higher. In r²SCAN another route's end, with the products placed otherwise, lies 0.12 eV under this one's, so the barrier from there is that much higher.", "HSE06": 0.3, "HISS": 0.33, "r²SCAN": 0.31, "r²SCAN+rVV10": 0.3, "RPBE": 0.33}, {"member": "F", "HSE06": 1.48, "HISS": 1.52, "r²SCAN": 1.46, "r²SCAN+rVV10": 1.45, "RPBE": 1.57}, {"member": "H", "HSE06": 1.76, "HISS": 1.86, "r²SCAN": 1.69, "r²SCAN+rVV10": 1.68, "RPBE": 1.79}], "agreement": {"margin": 0.05, "all methods": {"on_each_member's_sign": {"agree": 3, "disagree": 0}, "on_each_pair's_order": {"agree": 3, "disagree": 0}}, "HISS against HSE06": {"on_each_member's_sign": {"agree": 3, "disagree": 0}, "on_each_pair's_order": {"agree": 3, "disagree": 0}, "mean_difference": 0.0567, "mean_absolute_difference_as_percent_of_the_mean_size": 4.8, "mean_absolute_difference_in_changes_between_members_as_percent_of_their_mean_size": 4.8}, "r²SCAN against HSE06": {"on_each_member's_sign": {"agree": 3, "disagree": 0}, "on_each_pair's_order": {"agree": 3, "disagree": 0}, "mean_difference": -0.0267, "mean_absolute_difference_as_percent_of_the_mean_size": 2.8, "mean_absolute_difference_in_changes_between_members_as_percent_of_their_mean_size": 5.5}, "r²SCAN+rVV10 against HSE06": {"on_each_member's_sign": {"agree": 3, "disagree": 0}, "on_each_pair's_order": {"agree": 3, "disagree": 0}, "mean_difference": -0.0367, "mean_absolute_difference_as_percent_of_the_mean_size": 3.1, "mean_absolute_difference_in_changes_between_members_as_percent_of_their_mean_size": 5.5}, "RPBE against HSE06": {"on_each_member's_sign": {"agree": 3, "disagree": 0}, "on_each_pair's_order": {"agree": 3, "disagree": 0}, "mean_difference": 0.05, "mean_absolute_difference_as_percent_of_the_mean_size": 4.2, "mean_absolute_difference_in_changes_between_members_as_percent_of_their_mean_size": 4.1}}}, {"quantity": "the reverse barrier, in eV", "methods_and_checks": [{"for": ["Cl", "F"], "about": "Plane-wave PAW DFT, with waves that fade out about a cutoff of 510 eV and end at 561, the one k-point (¼, ¼, ¼) and 0.01 eV of Gaussian smearing. A learned potential proposed each route, and r²SCAN and HSE06 each relaxed its ends and its elastic band, unless a member's note says otherwise. The other hybrids are single points on HSE06's path, and the other functionals on r²SCAN's. Each member has its own lowest route, so the partner atoms can differ, as well as what the series changes. A route has a start and an end. Each is this route's own local minimum, with the reactants or the products side by side, and their lowest form can lie well under it. A site alone was relaxed once from the clean stack's structure, with no search for lower forms. Against 10 measured activation energies of H₂'s reaction with dangling bonds and of the H's loss, with zero-point terms, HSE06 was 0.35 eV off on average (16% of their size). That missed our marks, but beat predicting no change between like cases. The others' mean misses were: HISS 0.36 eV (17%), r²SCAN 0.39 eV (18%). At the Si and Ge of a channel, its barriers counted from H₂ in the gas were on average 0.33 eV too low (21%), and its energies to free an H atom 0.48 eV too high (18%). Some of the measured barriers count from H₂ dissolved in the oxide, which could move that first error by 0.1 eV (6%) either way. Those are all in Si, SiGe, SiC or SiO₂, and no other material's, passivant's or step's energy was checked."}, {"for": ["H"], "about": "Plane-wave PAW DFT, with waves that fade out about a cutoff of 510 eV and end at 561, the one k-point (¼, ¼, ¼) and 0.01 eV of Gaussian smearing. A learned potential proposed each route, and r²SCAN and HSE06 each relaxed its ends and its elastic band, unless a member's note says otherwise. The other hybrids are single points on HSE06's path, and the other functionals on r²SCAN's. Each member has its own lowest route, so the partner atoms can differ, as well as what the series changes. A route has a start and an end. Each is this route's own local minimum, with the reactants or the products side by side, and their lowest form can lie well under it. Against 10 measured activation energies of H₂'s reaction with dangling bonds and of the H's loss, with zero-point terms, HSE06 was 0.35 eV off on average (16% of their size). That missed our marks, but beat predicting no change between like cases. The others' mean misses were: HISS 0.36 eV (17%), r²SCAN 0.39 eV (18%). At the Si and Ge of a channel, its barriers counted from H₂ in the gas were on average 0.33 eV too low (21%), and its energies to free an H atom 0.48 eV too high (18%). Some of the measured barriers count from H₂ dissolved in the oxide, which could move that first error by 0.1 eV (6%) either way. Those are all in Si, SiGe, SiC or SiO₂, and no other material's, passivant's or step's energy was checked."}], "members": [{"member": "Cl", "note": "In HSE06 and r²SCAN the top is that of the reactants' approach, and O260–H262 breaks between later images, so no rates are given. In r²SCAN another route's start, with the reactants placed otherwise, lies 0.44 eV under this one's, so the barrier from there is that much higher. In r²SCAN another route's end, with the products placed otherwise, lies 0.12 eV under this one's, so the barrier from there is that much higher.", "HSE06": 0.85, "HISS": 0.87, "r²SCAN": 0.91, "r²SCAN+rVV10": 0.91, "RPBE": 0.93}, {"member": "F", "HSE06": 1.09, "HISS": 1.11, "r²SCAN": 1.04, "r²SCAN+rVV10": 1.03, "RPBE": 1.2}, {"member": "H", "HSE06": 2.4, "HISS": 2.6, "r²SCAN": 2.42, "r²SCAN+rVV10": 2.41, "RPBE": 2.26}], "agreement": {"margin": 0.05, "all methods": {"on_each_member's_sign": {"agree": 3, "disagree": 0}, "on_each_pair's_order": {"agree": 3, "disagree": 0}}, "HISS against HSE06": {"on_each_member's_sign": {"agree": 3, "disagree": 0}, "on_each_pair's_order": {"agree": 3, "disagree": 0}, "mean_difference": 0.08, "mean_absolute_difference_as_percent_of_the_mean_size": 5.5, "mean_absolute_difference_in_changes_between_members_as_percent_of_their_mean_size": 11.6}, "r²SCAN against HSE06": {"on_each_member's_sign": {"agree": 3, "disagree": 0}, "on_each_pair's_order": {"agree": 3, "disagree": 0}, "mean_difference": 0.01, "mean_absolute_difference_as_percent_of_the_mean_size": 3.0, "mean_absolute_difference_in_changes_between_members_as_percent_of_their_mean_size": 7.1}, "r²SCAN+rVV10 against HSE06": {"on_each_member's_sign": {"agree": 3, "disagree": 0}, "on_each_pair's_order": {"agree": 3, "disagree": 0}, "mean_difference": 0.00333, "mean_absolute_difference_as_percent_of_the_mean_size": 3.0, "mean_absolute_difference_in_changes_between_members_as_percent_of_their_mean_size": 7.7}, "RPBE against HSE06": {"on_each_member's_sign": {"agree": 3, "disagree": 0}, "on_each_pair's_order": {"agree": 3, "disagree": 0}, "mean_difference": 0.0167, "mean_absolute_difference_as_percent_of_the_mean_size": 7.6, "mean_absolute_difference_in_changes_between_members_as_percent_of_their_mean_size": 16.1}}}, {"quantity": "the reaction energy, in eV", "methods_and_checks": [{"for": ["Cl", "F"], "about": "Plane-wave PAW DFT, with waves that fade out about a cutoff of 510 eV and end at 561, the one k-point (¼, ¼, ¼) and 0.01 eV of Gaussian smearing. A learned potential proposed each route, and r²SCAN and HSE06 each relaxed its ends and its elastic band, unless a member's note says otherwise. The other hybrids are single points on HSE06's path, and the other functionals on r²SCAN's. Each member has its own lowest route, so the partner atoms can differ, as well as what the series changes. A route has a start and an end. Each is this route's own local minimum, with the reactants or the products side by side, and their lowest form can lie well under it. A site alone was relaxed once from the clean stack's structure, with no search for lower forms. Against 10 measured activation energies of H₂'s reaction with dangling bonds and of the H's loss, with zero-point terms, HSE06 was 0.35 eV off on average (16% of their size). That missed our marks, but beat predicting no change between like cases. The others' mean misses were: HISS 0.36 eV (17%), r²SCAN 0.39 eV (18%). At the Si and Ge of a channel, its barriers counted from H₂ in the gas were on average 0.33 eV too low (21%), and its energies to free an H atom 0.48 eV too high (18%). Some of the measured barriers count from H₂ dissolved in the oxide, which could move that first error by 0.1 eV (6%) either way. Those are all in Si, SiGe, SiC or SiO₂, and no other material's, passivant's or step's energy was checked."}, {"for": ["H"], "about": "Plane-wave PAW DFT, with waves that fade out about a cutoff of 510 eV and end at 561, the one k-point (¼, ¼, ¼) and 0.01 eV of Gaussian smearing. A learned potential proposed each route, and r²SCAN and HSE06 each relaxed its ends and its elastic band, unless a member's note says otherwise. The other hybrids are single points on HSE06's path, and the other functionals on r²SCAN's. Each member has its own lowest route, so the partner atoms can differ, as well as what the series changes. A route has a start and an end. Each is this route's own local minimum, with the reactants or the products side by side, and their lowest form can lie well under it. Against 10 measured activation energies of H₂'s reaction with dangling bonds and of the H's loss, with zero-point terms, HSE06 was 0.35 eV off on average (16% of their size). That missed our marks, but beat predicting no change between like cases. The others' mean misses were: HISS 0.36 eV (17%), r²SCAN 0.39 eV (18%). At the Si and Ge of a channel, its barriers counted from H₂ in the gas were on average 0.33 eV too low (21%), and its energies to free an H atom 0.48 eV too high (18%). Some of the measured barriers count from H₂ dissolved in the oxide, which could move that first error by 0.1 eV (6%) either way. Those are all in Si, SiGe, SiC or SiO₂, and no other material's, passivant's or step's energy was checked."}], "members": [{"member": "Cl", "note": "In HSE06 and r²SCAN the top is that of the reactants' approach, and O260–H262 breaks between later images, so no rates are given. In r²SCAN another route's start, with the reactants placed otherwise, lies 0.44 eV under this one's, so the barrier from there is that much higher. In r²SCAN another route's end, with the products placed otherwise, lies 0.12 eV under this one's, so the barrier from there is that much higher.", "HSE06": -0.55, "HISS": -0.54, "r²SCAN": -0.61, "r²SCAN+rVV10": -0.61, "RPBE": -0.6}, {"member": "F", "HSE06": 0.39, "HISS": 0.41, "r²SCAN": 0.42, "r²SCAN+rVV10": 0.42, "RPBE": 0.37}, {"member": "H", "HSE06": -0.65, "HISS": -0.74, "r²SCAN": -0.73, "r²SCAN+rVV10": -0.73, "RPBE": -0.47}], "agreement": {"margin": 0.05, "all methods": {"on_each_member's_sign": {"agree": 3, "disagree": 0}, "on_each_pair's_order": {"agree": 2, "disagree": 1}}, "HISS against HSE06": {"on_each_member's_sign": {"agree": 3, "disagree": 0}, "on_each_pair's_order": {"agree": 3, "disagree": 0}, "mean_difference": -0.02, "mean_absolute_difference_as_percent_of_the_mean_size": 7.5, "mean_absolute_difference_in_changes_between_members_as_percent_of_their_mean_size": 10.6}, "r²SCAN against HSE06": {"on_each_member's_sign": {"agree": 3, "disagree": 0}, "on_each_pair's_order": {"agree": 3, "disagree": 0}, "mean_difference": -0.0367, "mean_absolute_difference_as_percent_of_the_mean_size": 10.7, "mean_absolute_difference_in_changes_between_members_as_percent_of_their_mean_size": 10.6}, "r²SCAN+rVV10 against HSE06": {"on_each_member's_sign": {"agree": 3, "disagree": 0}, "on_each_pair's_order": {"agree": 3, "disagree": 0}, "mean_difference": -0.0367, "mean_absolute_difference_as_percent_of_the_mean_size": 10.7, "mean_absolute_difference_in_changes_between_members_as_percent_of_their_mean_size": 10.6}, "RPBE against HSE06": {"on_each_member's_sign": {"agree": 3, "disagree": 0}, "on_each_pair's_order": {"agree": 2, "disagree": 1}, "mean_difference": 0.0367, "mean_absolute_difference_as_percent_of_the_mean_size": 15.7, "mean_absolute_difference_in_changes_between_members_as_percent_of_their_mean_size": 22.1}}}, {"quantity": "the top's height over the separated reactants, with the site neutral, any molecule in the gas and any carrier at the band edge of Si, in eV", "methods_and_checks": [{"for": ["Cl", "F"], "about": "Plane-wave PAW DFT, with waves that fade out about a cutoff of 510 eV and end at 561, the one k-point (¼, ¼, ¼) and 0.01 eV of Gaussian smearing. A learned potential proposed each route, and r²SCAN and HSE06 each relaxed its ends and its elastic band, unless a member's note says otherwise. The other hybrids are single points on HSE06's path, and the other functionals on r²SCAN's. Each member has its own lowest route, so the partner atoms can differ, as well as what the series changes. A route has a start and an end. Each is this route's own local minimum, with the reactants or the products side by side, and their lowest form can lie well under it. A site alone was relaxed once from the clean stack's structure, with no search for lower forms. Against 10 measured activation energies of H₂'s reaction with dangling bonds and of the H's loss, with zero-point terms, HSE06 was 0.35 eV off on average (16% of their size). That missed our marks, but beat predicting no change between like cases. The others' mean misses were: HISS 0.36 eV (17%), r²SCAN 0.39 eV (18%). At the Si and Ge of a channel, its barriers counted from H₂ in the gas were on average 0.33 eV too low (21%), and its energies to free an H atom 0.48 eV too high (18%). Some of the measured barriers count from H₂ dissolved in the oxide, which could move that first error by 0.1 eV (6%) either way. Those are all in Si, SiGe, SiC or SiO₂, and no other material's, passivant's or step's energy was checked."}, {"for": ["H"], "about": "Plane-wave PAW DFT, with waves that fade out about a cutoff of 510 eV and end at 561, the one k-point (¼, ¼, ¼) and 0.01 eV of Gaussian smearing. A learned potential proposed each route, and r²SCAN and HSE06 each relaxed its ends and its elastic band, unless a member's note says otherwise. The other hybrids are single points on HSE06's path, and the other functionals on r²SCAN's. Each member has its own lowest route, so the partner atoms can differ, as well as what the series changes. A route has a start and an end. Each is this route's own local minimum, with the reactants or the products side by side, and their lowest form can lie well under it. Against 10 measured activation energies of H₂'s reaction with dangling bonds and of the H's loss, with zero-point terms, HSE06 was 0.35 eV off on average (16% of their size). That missed our marks, but beat predicting no change between like cases. The others' mean misses were: HISS 0.36 eV (17%), r²SCAN 0.39 eV (18%). At the Si and Ge of a channel, its barriers counted from H₂ in the gas were on average 0.33 eV too low (21%), and its energies to free an H atom 0.48 eV too high (18%). Some of the measured barriers count from H₂ dissolved in the oxide, which could move that first error by 0.1 eV (6%) either way. Those are all in Si, SiGe, SiC or SiO₂, and no other material's, passivant's or step's energy was checked."}], "members": [{"member": "Cl", "note": "In HSE06 and r²SCAN the top is that of the reactants' approach, and O260–H262 breaks between later images, so no rates are given. In r²SCAN another route's start, with the reactants placed otherwise, lies 0.44 eV under this one's, so the barrier from there is that much higher. In r²SCAN another route's end, with the products placed otherwise, lies 0.12 eV under this one's, so the barrier from there is that much higher.", "HSE06": 0.74, "HISS": 0.69, "r²SCAN": 0.54, "r²SCAN+rVV10": 0.34, "RPBE": 1.23}, {"member": "F", "HSE06": 1.32, "HISS": 1.31, "r²SCAN": 1.1, "r²SCAN+rVV10": 0.9, "RPBE": 1.8}, {"member": "H", "HSE06": 1.47, "HISS": 1.54, "r²SCAN": 1.25, "r²SCAN+rVV10": 1.06, "RPBE": 1.74}], "agreement": {"margin": 0.05, "all methods": {"on_each_member's_sign": {"agree": 3, "disagree": 0}, "on_each_pair's_order": {"agree": 2, "disagree": 1}}, "HISS against HSE06": {"on_each_member's_sign": {"agree": 3, "disagree": 0}, "on_each_pair's_order": {"agree": 3, "disagree": 0}, "mean_difference": 0.00333, "mean_absolute_difference_as_percent_of_the_mean_size": 3.7, "mean_absolute_difference_in_changes_between_members_as_percent_of_their_mean_size": 16.4}, "r²SCAN against HSE06": {"on_each_member's_sign": {"agree": 3, "disagree": 0}, "on_each_pair's_order": {"agree": 3, "disagree": 0}, "mean_difference": -0.213, "mean_absolute_difference_as_percent_of_the_mean_size": 18.1, "mean_absolute_difference_in_changes_between_members_as_percent_of_their_mean_size": 2.7}, "r²SCAN+rVV10 against HSE06": {"on_each_member's_sign": {"agree": 3, "disagree": 0}, "on_each_pair's_order": {"agree": 3, "disagree": 0}, "mean_difference": -0.41, "mean_absolute_difference_as_percent_of_the_mean_size": 34.8, "mean_absolute_difference_in_changes_between_members_as_percent_of_their_mean_size": 2.7}, "RPBE against HSE06": {"on_each_member's_sign": {"agree": 3, "disagree": 0}, "on_each_pair's_order": {"agree": 2, "disagree": 1}, "mean_difference": 0.413, "mean_absolute_difference_as_percent_of_the_mean_size": 35.1, "mean_absolute_difference_in_changes_between_members_as_percent_of_their_mean_size": 30.1}}}]}